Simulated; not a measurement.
{"formula": "CuInF6", "space_group": "R-3", "property": "dielectric response", "method": {"name": "r²SCAN finite displacements for the vibrations and the Born charges, by forces and Berry phases, and HSE06 perturbation theory for the electronic permittivity, at 0 K, in its magnetic order", "program": "dft", "known_error": "In our tests of this method on magnetic insulators in which HSE06 gave a value, most of them with a U, the electronic permittivity was typically 5% from the measured one (12 crystals, whose mean errors reached 10%), and the static one typically 7% (15, many measured at room temperature, whose mean errors reached 21%)."}, "notes": ["Perturbation theory here doesn't take r²SCAN with spin, so the electronic permittivity is HSE06's, on the same structure.", "The indices and the reflectance, at normal incidence, hold well below the gap and above the vibrations, and the polarisability is by Clausius and Mossotti's relation. A single permittivity is a mean over directions, and the single index and the reflectance follow from the mean electronic permittivity. The principal indices are listed lowest first, and the birefringence is their spread.", "Tensors have x along a and y in the plane of a and b, and a Born tensor is that of the atom at its site's listed position, with a row for each direction of the field.", "The listed frequencies are harmonic, at Γ and transverse, with each degenerate set given once. Stability away from Γ wasn't calculated.", "The remaining notes are on the crystal's structure and ground state.", "r²SCAN can choose the wrong magnetic order, or give one to a crystal that really has none."], "caution": "The crystal's structure or ground state is in some doubt; see the notes after the results.", "structure": {"cell": {"a": 5.01, "c": 13.77}, "sites": [["Cu", "3a", 0, 0, 0], ["In", "3b", 0, 0, 0.5], ["F", "18f", 0.0216, 0.3663, 0.7462]], "relaxed_in": "r²SCAN", "starting_structure": "a calculated one, made by putting other elements into a structure from the Materials Project or the Crystallography Open Database and relaxing it with the learned potential PET-OMat"}, "values": {"static_permittivity": 6.18, "electronic_permittivity": 2.83, "ionic_permittivity": 3.34, "refractive_index": 1.68, "principal_refractive_indices": [1.669, 1.669, 1.711], "birefringence": 0.042, "reflectance_below_the_gap": 0.065, "electronic_polarisability_Å3_per_formula_unit": 9.04, "static_permittivity_tensor": [[5.78, 0, 0], [0, 5.78, 0], [0, 0, 6.97]], "electronic_permittivity_tensor": [[2.79, 0, 0], [0, 2.79, 0], [0, 0, 2.93]], "born_charges_e": [{"site": "Cu", "mean": 2.65, "tensor": [[2.59, 0.34, 0], [-0.34, 2.59, 0], [0, 0, 2.77]]}, {"site": "In", "mean": 3.78, "tensor": [[3.64, -0.68, 0], [0.68, 3.64, 0], [0, 0, 4.08]]}, {"site": "F", "mean": -1.07, "tensor": [[-1.18, -0.33, 0.57], [-0.44, -0.9, 0.44], [0.6, 0.39, -1.14]]}], "infrared_active_frequencies_cm-1": [155, 161, 205, 249, 357, 361, 514, 522], "permittivity_that_each_adds": [0.78, 0.8, 0.33, 0.13, 0.02, 0.29, 0.4, 0.59], "other_optical_frequencies_cm-1": [146, 242, 270, 302, 445, 587], "highest_polar_longitudinal_frequency_cm-1": 621}, "ground_state": {"method": "r²SCAN", "program": "dft", "energy_above_hull_meV_per_atom": 9, "magnetic_order": "antiferromagnetic"}, "notes_on_the_results": {"notes": ["Of the 3.34 that the ions add to the mean permittivity, 0.80 comes from the vibration at 161 cm⁻¹ (kinetic energy 60% F and 38% In), 0.78 from that at 155 cm⁻¹ (76% F and 22% In) and 0.59 from that at 522 cm⁻¹ (83% F and 15% Cu). The polar vibrations' mean frequency, weighted by what each adds and taken over inverse squares, is 205 cm⁻¹.", "The lowest optical vibration's kinetic energy is 100% F, and the highest one's 100% F.", "The structure's symmetry forbids piezoelectricity.", "For comparison, the crystal was relaxed again and calculated wholly in PBEsol, with a U of 7 eV on Cu. Its volume there is 1.2% larger. Its gap on the k-mesh is then 1.73 eV. That gives a mean electronic permittivity of 3.72 and a static one of 7.28, with the lowest vibration at 134 cm⁻¹. That relaxation, and any run in PBEsol with phonons or Berry phases, count in this record's times, but not in its values.", "The remaining notes are on the crystal's structure and ground state.", "Without a U, the gap in r²SCAN of a compound with moments on an open d shell can be several times too narrow."]}, "run_times": {"this_property": ["r²SCAN finite-difference Γ-point phonons with their ground state (16 atoms, 81 k-points, spin-polarised): 1.7 min on 16 vCPUs (Intel Xeon).", "r²SCAN single point with Berry-phase polarisation, 9 runs (16 atoms, 6×6×6 k-mesh, spin-polarised): 6 to 50 s each on 16 vCPUs, summing to 4.8 min.", "HSE06 single point (16 atoms, 25 k-points, spin-polarised): 19 s on 16 vCPUs (Intel Xeon).", "HSE06 DFPT permittivity and Born charges with their ground state (16 atoms, 25 k-points, further k-points of its own for the field's response, spin-polarised): 98 s on 16 vCPUs (AMD EPYC).", "PBEsol+U single point (16 atoms, 49 k-points, spin-polarised): 9 s on 4 vCPUs (AMD EPYC).", "PBEsol+U single point (16 atoms, 242 k-points, spin-polarised): 9 s on 16 vCPUs (AMD EPYC).", "PBEsol+U relaxation (16 atoms, 49 k-points, spin-polarised, 7 steps): 10 s on 16 vCPUs (AMD EPYC).", "PBEsol+U single point with band energies, 2 runs (16 atoms, 242 k-points, spin-polarised): 9 s (bands at 14 k-points) and 12 s (bands at 48 k-points) on 16 vCPUs (AMD EPYC).", "PBEsol+U DFPT Γ-point phonons, permittivity and Born charges with their ground state (16 atoms, 81 k-points, further k-points of its own for the field's response, spin-polarised): 37 s on 16 vCPUs (AMD EPYC).", "Together these used 2.6 vCPU-hours."]}}